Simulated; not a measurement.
{"formula": "La2MnRh3Sn4", "space_group": "P-4m2", "property": "plasma frequency and Fermi velocity", "method": {"name": "r²SCAN", "program": "The DFT code and BoltzTraP2 26.3.1", "known_error": "In our tests on 28 metals, its plasma frequencies missed the measured ones by 13% in the median and were mostly too high, most of all in the magnets Fe and FeSn, at 1.7 and 2.6 times the measured."}, "notes": ["BoltzTraP2 interpolated the bands from 1470 irreducible k-points. The sums over the Fermi surface are at 300 K, without spin–orbit coupling, averaged over magnetic domains. The plasma frequency is Drude's, unscreened. All electrons are taken to have one mean free path λ, which isn't calculated. Correlations that make electrons heavier are left out.", "These are the figures of the magnetic order that is given, and can change much with that order.", "The remaining notes are on the crystal's structure and ground state.", "r²SCAN can give a metal moments that are too large, or that the real one lacks, and can choose the wrong order."], "structure": {"cell": {"a": 4.485, "c": 11.087}, "sites": [["La", "2g", 0, 0.5, 0.2543], ["Mn", "1a", 0, 0, 0], ["Rh", "1b", 0.5, 0.5, 0], ["Rh", "2g", 0, 0.5, 0.6271], ["Sn", "1c", 0.5, 0.5, 0.5], ["Sn", "1d", 0, 0, 0.5], ["Sn", "2g", 0, 0.5, 0.8627]], "relaxed_in": "r²SCAN", "starting_structure": "a calculated one from the Alexandria database"}, "values": {"plasma_frequency_eV": 2.78, "rms_fermi_velocity_1e5_m_per_s": 3.29, "resistivity_times_mean_free_path_1e-16_ohm_m2": 23.2, "lowest_plasma_frequency_eV": 1.61, "highest_plasma_frequency_eV": 3.21, "resistivity_times_mean_free_path_along_best_axis_1e-16_ohm_m2": 18.0, "resistivity_times_mean_free_path_along_worst_axis_1e-16_ohm_m2": 55.9}, "ground_state": {"method": "r²SCAN", "program": "dft", "energy_above_hull_meV_per_atom": 55, "magnetic_order": "antiferromagnetic"}, "notes_on_the_results": {"notes": ["The plasma frequency is 3.21 eV in the ab plane and 1.61 along c, with a root mean square of 2.78. On their own k-mesh, these sums have 0.61 states per eV and atom at the Fermi level.", "The resistivity times λ is 18.0 × 10⁻¹⁶ Ω m² in the ab plane and 55.9 along c, with a harmonic mean of 23.2."]}, "run_times": {"this_property": ["r²SCAN single point with band energies, 13 runs (20 atoms, 216 k-points, spin-polarised): from 52 s (bands at 45 k-points) to 15 min (bands at 320 k-points) on 16 vCPUs, summing to 65 min.", "BoltzTraP2, band interpolation and Boltzmann transport, 5 runs (20 atoms, 28 bands): from 5 s (100 irreducible k-points) to 23 s (1,470 irreducible k-points) on 4 vCPUs (AMD EPYC), summing to 52 s.", "Together these used 17 vCPU-hours."]}}